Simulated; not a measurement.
{"formula": "Ca2Pt4GeSi3", "space_group": "P-4m2", "property": "plasma frequency and Fermi velocity", "method": {"name": "r²SCAN", "program": "The DFT code and BoltzTraP2 26.3.1", "known_error": "In our tests on 28 metals, its plasma frequencies missed the measured ones by 13% in the median and were mostly too high, most of all in the magnets Fe and FeSn, at 1.7 and 2.6 times the measured."}, "notes": ["BoltzTraP2 interpolated the bands from 288 irreducible k-points. The sums over the Fermi surface are at 300 K, without spin–orbit coupling. The plasma frequency is Drude's, unscreened. All electrons are taken to have one mean free path λ, which isn't calculated. Correlations that make electrons heavier are left out."], "values": {"plasma_frequency_eV": 4.92, "rms_fermi_velocity_1e5_m_per_s": 6.45, "resistivity_times_mean_free_path_1e-16_ohm_m2": 13.4, "lowest_plasma_frequency_eV": 2.06, "highest_plasma_frequency_eV": 5.84, "resistivity_times_mean_free_path_along_best_axis_1e-16_ohm_m2": 9.54, "resistivity_times_mean_free_path_along_worst_axis_1e-16_ohm_m2": 74.2}, "structure": {"cell": {"a": 4.223, "c": 9.932}, "sites": [["Ca", "2g", 0, 0.5, 0.2528], ["Pt", "1a", 0, 0, 0], ["Pt", "1b", 0.5, 0.5, 0], ["Pt", "2g", 0, 0.5, 0.6313], ["Ge", "1c", 0.5, 0.5, 0.5], ["Si", "1d", 0, 0, 0.5], ["Si", "2g", 0, 0.5, 0.872]], "relaxed_in": "r²SCAN", "starting_structure": "a calculated one from the Alexandria database"}, "ground_state": {"method": "r²SCAN", "program": "dft", "energy_above_hull_meV_per_atom": 8, "magnetic_order": "none"}, "notes_on_the_results": {"notes": ["The plasma frequency is 5.84 eV in the ab plane and 2.06 along c, with a root mean square of 4.92. On their own k-mesh, these sums have 0.39 states per eV and atom at the Fermi level.", "The resistivity times λ is 9.54 × 10⁻¹⁶ Ω m² in the ab plane and 74.2 along c, with a harmonic mean of 13.4."]}, "run_times": {"this_property": ["r²SCAN single point with band energies (10 atoms, 256 k-points, bands at 50 k-points): 29 s on 4 vCPUs (AMD EPYC).", "r²SCAN single point with band energies, 4 runs (10 atoms, 256 k-points): from 12 s (bands at 126 k-points) to 26 s (bands at 320 k-points) on 16 vCPUs (AMD EPYC), summing to 78 s.", "BoltzTraP2, band interpolation and Boltzmann transport, 3 runs (10 atoms, 7 bands): from 5 s (50 irreducible k-points) to 7 s (288 irreducible k-points) on 4 vCPUs (AMD EPYC), summing to 17 s.", "Together these used 24 vCPU-minutes."]}}